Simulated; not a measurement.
{"guest": "Pd", "face": "ZrSi₂(021)", "about": "Pd in place of Zr, from the face inwards. That bears on whether it gathers at the face of a growing film of ZrSi2, or is buried in it. The face was cut from the crystal with a = 3.70, b = 14.79, c = 3.67 Å, with Si outermost.", "method": "Plane-wave PAW DFT in VASP 6.6.1, with its usual datasets at 450 eV. rev-vdW-DF2 made the structures, from the proposals of the learned potential PET-MAD. RPBE, BEEF-vdW and r²SCAN+rVV10 are single points on those, with all lengths scaled to each one's own lattice. The face is an ideal one, in a small cell with no other defect, and energies are electronic unless they say otherwise. The slab is Zr16Si32, 12.2 Å thick with its lowest 16 atoms held, in a cell of 0.61 nm² by 25.7 Å. Its k-mesh is 3×3 for structures and 4×5 shifted for energies, which are extrapolated from a Gaussian smearing of 0.2 eV, and have a dipole correction. The slab's runs have no spin, and each state was tested for a magnet from one start in rev-vdW-DF2. Against rev-vdW-DF2's, lengths are +0.7% in RPBE, +0.0% in BEEF-vdW, -0.2% in r²SCAN+rVV10. The guest is counted from solid Pd, and the atom that it replaces from solid Zr, which needn't be in equilibrium with this compound.", "search": "One Zr atom was replaced in each of 3 of its planes. At each site, PET-MAD relaxed 32 starts up to 1.5 Å off the site, and DFT the lowest one or two that stayed within 2.4 Å of it and left the other atoms on theirs. Any structure in which whole planes of the film had slid was set aside, even if lower, since these values are for the unfaulted film. The guest may be lower between the atoms, on top of the face, or where a neighbour has filled the site, none of which is sought here, and nor is any barrier.", "known_errors": ["Our check against measurements, mostly quoted ones, had only lone atoms in pure metals, with no halogen and only two on a lattice site. It added the interstitials' zero-point energies. For the deepest H's energy against the enthalpy of solution in the bulk, in 14 cases (H), rev-vdW-DF2 was off by a mean 0.11 eV (24% of their mean size), and by 21% in the changes between them, which met our mark. The first figure is 42% in RPBE, 52% in BEEF-vdW and 23% in r²SCAN+rVV10. For the face's state against the deepest, beside the enthalpy of segregation, in 15 cases (C, S, Si and H), rev-vdW-DF2 was off by a mean 0.29 eV (23% of their mean size), and by 56% in the changes between them, which missed our mark. The first figure is 25% in RPBE, 25% in BEEF-vdW and 30% in r²SCAN+rVV10. Those on a lattice site were off by 0.70 eV (50%) and 0.75 eV (79%), against measurements that we had marked beforehand as weak.", "In random samples, the differences between a case's states and tops moved by a mean 0.01 eV (1% of their mean size) and at most 0.10 eV, in 174 cases, with two more k-points each way in rev-vdW-DF2. Lone atoms' formation energies then moved by a mean 0.01 eV (1% of their mean size) and at most 0.14 eV, in 171 cases. The Bader charges' grid wasn't tested.", "Our DFT code, a second code with its own datasets, differed on the energies between states and tops by a mean 0.02 eV (1% of their mean size) and at most 0.14 eV, in 122 cases, and in r²SCAN+rVV10 by a mean 0.02 eV (1% of their mean size) and at most 0.15 eV, in 122 cases. It didn't repeat the formation energies.", "On lattice sites, a larger slab moved those differences in rev-vdW-DF2 by a mean 0.11 eV (13% of their mean size) and at most 0.53 eV, in 18 cases, and the formation energies by a mean 0.09 eV (5% of their mean size) and at most 0.59 eV, in 20 cases.", "Between the atoms, a larger slab moved those differences in rev-vdW-DF2 by a mean 0.08 eV (4% of their mean size) and at most 0.37 eV, in 9 cases, and the formation energies by a mean 0.05 eV (4% of their mean size) and at most 0.20 eV, in 9 cases.", "With three times the starts, on the same potential, 1 of 119 states and 1 of 15 tops were new or over 0.05 eV lower."], "sites": [{"site_under_the_outermost_atoms_Å": 1.1, "the_guest_lies": "in the site", "formation_energy_eV": {"rev-vdW-DF2": 1.67, "RPBE": 1.6, "BEEF-vdW": 1.68, "r²SCAN+rVV10": 1.91, "range": "0.31 eV, 18% of their mean size", "signs": "agree"}, "energy_over_that_at_4.6_Å_eV": {"rev-vdW-DF2": -1.23, "RPBE": -1.16, "BEEF-vdW": -1.29, "r²SCAN+rVV10": -1.24, "range": "0.13 eV, 11% of their mean size", "signs": "agree"}, "in_rev-vdW-DF2": {"move_off_the_site_Å": 0.49, "height_over_the_clean_face's_outermost_atoms_Å": -1.51, "nearest_neighbours_Å": {"Si": [2.44, 2.6, 2.61, 2.62, 2.64, 2.66, 2.82, 2.83]}, "bader_charge_e": -0.59, "largest_move_of_a_film_atom_Å": 0.4, "it_and_its_neighbours_Å": "Pd 0.00 0.00 -1.51; Si -0.85 -0.18 -3.79; Si -2.10 1.47 -1.96; Si -1.30 -2.21 -1.98; Si 2.11 -1.35 -2.30; Si 1.35 2.13 -2.29; Si -2.40 -0.54 -0.50; Si 2.08 -1.10 0.03; Si 1.42 1.90 0.04"}}, {"site_under_the_outermost_atoms_Å": 4.3, "the_guest_lies": "in the site", "formation_energy_eV": {"rev-vdW-DF2": 3.06, "RPBE": 2.92, "BEEF-vdW": 3.11, "r²SCAN+rVV10": 3.32, "range": "0.40 eV, 13% of their mean size", "signs": "agree"}, "energy_over_that_at_4.6_Å_eV": {"rev-vdW-DF2": 0.15, "RPBE": 0.15, "BEEF-vdW": 0.14, "r²SCAN+rVV10": 0.18, "range": "0.04 eV, 26% of their mean size", "signs": "agree"}, "in_rev-vdW-DF2": {"move_off_the_site_Å": 0.68, "height_over_the_clean_face's_outermost_atoms_Å": -4.81, "nearest_neighbours_Å": {"Si": [2.42, 2.43, 2.5, 2.64, 2.69, 2.78, 2.83]}, "bader_charge_e": -0.67, "largest_move_of_a_film_atom_Å": 0.18, "it_and_its_neighbours_Å": "Pd 0.00 0.00 -4.81; Si -1.28 -1.98 -5.35; Si -0.85 0.14 -7.08; Si 2.17 -1.01 -5.53; Si -2.36 -0.19 -3.63; Si -1.97 1.78 -5.28; Si 0.66 -1.28 -2.42; Si 1.30 2.41 -5.53"}}, {"site_under_the_outermost_atoms_Å": 4.6, "the_guest_lies": "in the site", "formation_energy_eV": {"rev-vdW-DF2": 2.91, "RPBE": 2.76, "BEEF-vdW": 2.97, "r²SCAN+rVV10": 3.14, "range": "0.38 eV, 13% of their mean size", "signs": "agree"}, "in_rev-vdW-DF2": {"move_off_the_site_Å": 0.79, "height_over_the_clean_face's_outermost_atoms_Å": -3.96, "nearest_neighbours_Å": {"Si": [2.45, 2.46, 2.54, 2.55, 2.63, 2.64]}, "bader_charge_e": -0.68, "largest_move_of_a_film_atom_Å": 0.31, "it_and_its_neighbours_Å": "Pd 0.00 0.00 -3.96; Si 0.72 0.04 -1.62; Si 1.17 2.14 -3.59; Si -2.13 1.22 -3.29; Si 1.93 -1.63 -3.64; Si -1.28 -2.20 -3.29; Si 2.26 0.39 -5.27"}}], "run_times": ["rev-vdW-DF2 single points on a crystal at several volumes in VASP, 3 runs (1 to 6 atoms): 289 to 877 s each on 16 vCPUs (AMD EPYC, Intel Xeon).", "RPBE single points on a crystal at several volumes in VASP, 3 runs (1 to 6 atoms): 25 to 248 s each on 16 vCPUs (AMD EPYC, Intel Xeon).", "BEEF-vdW single points on a crystal at several volumes in VASP, 3 runs (1 to 6 atoms): 225 to 932 s each on 16 vCPUs (Intel Xeon).", "r²SCAN+rVV10 single points on a crystal at several volumes in VASP, 3 runs (1 to 6 atoms): 84 to 2,069 s each on 16 vCPUs (AMD EPYC).", "a search with the learned potential PET-MAD, 4 runs (48 atoms): 29 to 69 s each on 16 vCPUs (AMD EPYC, Intel Xeon).", "rev-vdW-DF2 relaxation of a slab in VASP, with the learned potential PET-MAD choosing the steps, 6 runs (48 atoms): 374 to 1,020 s each on 16 vCPUs (AMD EPYC, Intel Xeon).", "rev-vdW-DF2 single point on a slab in VASP, with Bader's charges by critic2, 4 runs (48 atoms): 332 to 431 s each on 16 vCPUs (AMD EPYC, Intel Xeon).", "RPBE, BEEF-vdW and r²SCAN+rVV10 single points on a slab in VASP, 4 runs (48 atoms): 1,213 to 2,173 s each on 16 vCPUs (AMD EPYC).", "rev-vdW-DF2 test for spin in VASP, 4 runs (48 atoms): 695 to 3,150 s each on 16 vCPUs (AMD EPYC, Intel Xeon)."]}